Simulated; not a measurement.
{"formula": "Li2SO4·H2O", "space_group": "P2_1", "property": "the electronic and static permittivities, Born charges and optical vibrations at Γ", "method": {"name": "the dielectric response, starting from the crystal as relaxed in BLYP", "program": "our DFT code", "run_in": "BLYP", "as_run": ["Our DFT code calculated the response to a field and the vibrations at Γ by perturbation theory in BLYP, for the relaxed crystal."], "by_quantity": ["birefringence: BLYP, of the electrons alone, at long wavelengths; in size", "refractive index: BLYP, of the electrons alone, at long wavelengths"], "in_general": "Perturbation theory gives the electronic permittivity and, except in most magnets, the Born charges. Where it can't take the ground state's functional, another stands in. Harmonic vibrations give the ions' part. Against measurements, r²SCAN's electronic permittivity was typically 5% off (HSE06's 2%), at worst 31% high or 66% low, and the top frequency 3%. Across 120 crystals, r²SCAN's static permittivity was typically 4% off below 20, and 21% above. Our DFT code gives the electrons' response and force constants. A repeat uses VASP. Our own scripts take slopes where runs give only forces or Berry phases, impose symmetry and sum rules, find the modes, and apply Gonze and Lee's formulas."}, "notes": ["Our DFT code calculated the response to a field and the vibrations at Γ by perturbation theory in BLYP, for the relaxed crystal."], "values": {"electronic_permittivity": 2.2, "static_permittivity": 5.1, "refractive_index": 1.482, "birefringence": 0.029, "lowest_optical_vibration_at_Γ_in_cm⁻¹": 84, "highest_vibration_at_Γ_without_the_longitudinal_shift_in_cm⁻¹": 3535, "highest_vibration_at_Γ_with_the_longitudinal_shift_in_cm⁻¹": 3543}, "structure": {"cell": {"a": 5.593, "b": 4.965, "c": 8.346, "beta": 107.48}, "sites": [["Li", "2a", 0.0589, 0, 0.3965], ["Li", "2a", 0.1938, 0.5167, 0.0042], ["H", "2a", 0.4607, 0.8638, 0.3166], ["H", "2a", 0.4926, 0.6034, 0.5509], ["S", "2a", 0.2044, 0.0199, 0.7916], ["O", "2a", 0.0724, 0.1324, 0.6202], ["O", "2a", 0.0955, 0.1475, 0.918], ["O", "2a", 0.1605, 0.7208, 0.7896], ["O", "2a", 0.4076, 0.9412, 0.4086], ["O", "2a", 0.4773, 0.0829, 0.8343]], "relaxed_in": "BLYP", "starting_structure": "a measured one from the Crystallography Open Database"}, "notes_on_the_results": {"notes": ["Electronic permittivity ε∞, with the ions held: 2.24 along b, and from 2.15 to 2.20 in the plane of a and c, with a mean of 2.20. Well below the gap and above the vibrations, the mean gives a refractive index of 1.482, and the birefringence is 0.029.", "Born charges in e, as means over directions, with their range over an element's sites: Li +1.06 to +1.11, H +0.49 to +0.52, S +3.30, O −1.39 to −0.94.", "Static permittivity, with the ions free and the cell held: 6.04 along b, and from 4.32 to 4.97 in the plane of a and c, with a mean of 5.11. Of the 2.91 that the ions add to the mean, 0.39 comes from the vibration at 325 cm⁻¹ (kinetic energy 80% Li and 19% O). The lowest vibration that adds 0.1 or more is at 84 cm⁻¹ (86% O), and adds 0.13. The polar vibrations' mean frequency, weighted by what each adds and taken over inverse squares, is 214 cm⁻¹.", "Optical vibrations at Γ, without the longitudinal shift, run from 84 to 3535 cm⁻¹, and number 57. The lowest one's kinetic energy is 86% O, and the highest one's 93% H. With the field that a long polar wave brings, the highest frequency in any direction is 3543 cm⁻¹."]}, "run_times": {"this_calculation": ["Our DFT code, BLYP DFPT Γ-point phonons, permittivity and Born charges with their ground state (20 atoms, 48 k-points): 2.2 min on 16 vCPUs (AMD EPYC)."]}}